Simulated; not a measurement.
{"formula": "SrPu2S4", "space_group": "Cmcm", "property": "altermagnetism and spin splitting", "method": {"name": "r²SCAN+rVV10", "program": "dft", "known_error": "Its classing of a given order agreed with a second analysis for all 137 antiferromagnets in our tests, so it is as sure as the calculated order and structure."}, "notes": ["The values leave out spin–orbit coupling.", "The remaining notes are on the crystal's structure and ground state.", "A partly filled 5f shell has several states in r²SCAN, and a calculation can end in one that is up to 0.1 eV per atom above the lowest, with another gap and another ranking of the magnetic orders.", "The moments on plutonium are the spins alone, without the orbital moment, which opposes the spin and is usually as large or larger. The real moments on plutonium, and their order, may be quite different, or they may vanish. With five 5f electrons plutonium's real moment is about 1 μB at most, and with six it is zero, so a larger spin here doesn't mean a larger real moment.", "r²SCAN puts the filled 5f levels of plutonium too high and the empty ones too low, so the real gap may be much wider than r²SCAN's.", "The ground state's band edges weren't searched for again with spin–orbit coupling, so its gap with that may be too wide. The ground state's two gaps alone don't show whether spin–orbit coupling has inverted the bands.", "With spin–orbit coupling a gap in r²SCAN+rVV10 is usually too narrow, unless the bands are inverted, so it needn't be nearer the real one than the gap without.", "r²SCAN+rVV10 can choose the wrong magnetic order, or give one to a crystal that really has none."], "caution": "The crystal's structure or ground state is in some doubt; see the notes after the results.", "values": {"is_altermagnet": false, "largest_spin_moment_within_a_sphere_μB": 4.65}, "structure": {"cell": {"a": 4.016, "b": 13.484, "c": 13.3}, "sites": [["Sr", "4c", 0, 0.116, 0.25], ["Pu", "8f", 0, 0.3682, 0.0682], ["S", "4a", 0, 0, 0], ["S", "4c", 0, 0.4602, 0.25], ["S", "8f", 0, 0.2675, 0.6159]], "relaxed_in": "r²SCAN+rVV10", "starting_structure": "a calculated one from the Alexandria database"}, "ground_state": {"method": "r²SCAN+rVV10", "program": "dft", "energy_above_hull_meV_per_atom": 49, "magnetic_order": "antiferromagnetic"}, "notes_on_the_results": {"notes": ["In the calculated order, spins are parallel out to 4.02 Å, and opposed in all of the Pu–Pu pairs at 4.18 Å and in all at 4.84 Å. The real crystal's pattern can be another.", "It isn't an altermagnet, since a translation takes one spin's atoms to the other's, which makes the two spins' bands the same at every k-point. Of the orders that were searched, the best altermagnet lies 14 meV per Pu higher. That compares the best order of each sort on the structure and k-points of the search's rougher runs, and so leaves out what each gains by relaxing.", "The remaining notes are on the crystal's structure and ground state.", "Against the structure on which the magnetic orders were first compared, the lowest one's relaxation strains the crystal by up to 1.6% and shifts atoms by up to 0.07 Å."]}}